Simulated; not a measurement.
{"formula": "Ca2CuNiN2", "space_group": "Pmmm", "property": "plasma frequency and Fermi velocity", "method": {"name": "r²SCAN", "program": "The DFT code and BoltzTraP2 26.3.1", "known_error": "In our tests on 28 metals, its plasma frequencies missed the measured ones by 13% in the median and were mostly too high, most of all in the magnets Fe and FeSn, at 1.7 and 2.6 times the measured."}, "notes": ["BoltzTraP2 interpolated the bands from 950 irreducible k-points. The sums over the Fermi surface are at 300 K, without spin–orbit coupling. The plasma frequency is Drude's, unscreened. All electrons are taken to have one mean free path λ, which isn't calculated. Correlations that make electrons heavier are left out."], "caution": "Some of these results are doubtful; see the notes after them.", "values": {"plasma_frequency_eV": 3.25, "rms_fermi_velocity_1e5_m_per_s": 5.18, "resistivity_times_mean_free_path_1e-16_ohm_m2": 24.1, "lowest_plasma_frequency_eV": 0.52, "highest_plasma_frequency_eV": 5.52, "resistivity_times_mean_free_path_along_best_axis_1e-16_ohm_m2": 8.34, "resistivity_times_mean_free_path_along_worst_axis_1e-16_ohm_m2": 975}, "structure": {"cell": {"a": 3.515, "b": 3.689, "c": 6.88}, "sites": [["Ca", "2q", 0, 0, 0.2491], ["Cu", "1f", 0.5, 0.5, 0], ["Ni", "1h", 0.5, 0.5, 0.5], ["N", "1b", 0.5, 0, 0], ["N", "1g", 0, 0.5, 0.5]], "relaxed_in": "r²SCAN", "starting_structure": "a calculated one, made by putting other elements into a structure from the Materials Project or the Crystallography Open Database and relaxing it with the learned potential PET-OMat"}, "ground_state": {"method": "r²SCAN", "program": "dft", "energy_above_hull_meV_per_atom": 2, "magnetic_order": "none"}, "notes_on_the_results": {"notes": ["The plasma frequency is 5.52 eV along a, 0.93 along b and 0.52 along c, with a root mean square of 3.25. On their own k-mesh, these sums have 0.22 states per eV and atom at the Fermi level.", "The resistivity times λ is 8.34 × 10⁻¹⁶ Ω m² along a, 292 along b and 975 along c, with a harmonic mean of 24.1.", "Its free electrons move almost only along one direction. Such a metal often opens a gap by a Peierls distortion, which needs a larger cell or less symmetry than the relaxation allows."]}, "run_times": {"this_property": ["r²SCAN single point with band energies, 3 runs (6 atoms, 540 k-points): from 14 s (bands at 150 k-points) to 16 s (bands at 320 k-points) on 4 vCPUs (AMD EPYC), summing to 46 s.", "r²SCAN single point with band energies, 2 runs (6 atoms, 540 k-points): 8 s (bands at 385 k-points) and 9 s (bands at 950 k-points) on 16 vCPUs (AMD EPYC).", "BoltzTraP2, band interpolation and Boltzmann transport, 3 runs (6 atoms, 4 bands): from 3 s (150 irreducible k-points) to 7 s (950 irreducible k-points) on 4 vCPUs (AMD EPYC), summing to 14 s.", "Together these used 8.5 vCPU-minutes."]}}